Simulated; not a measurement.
{"formula": "C2H10CrN2O4", "space_group": "P2_12_12_1", "property": "relaxed structure and formation energy", "method": {"name": "r²SCAN+U+rVV10 (U = 1 eV on Cr)", "program": "dft", "known_error": "On molecular and organic crystals with hydrogen in our tests, none with a Hubbard U, it put 14 formation energies 0.1 eV per atom below their measured enthalpies, and made volumes 5% too small, on average. Its competing phases and elements may have used any of our builds. Put on one zero, their energies agreed within 0.13 meV per atom in nine of ten, but about one magnetic run in fifty ended in another state."}, "notes": ["The hull is built from a list of measured and predicted phases of these elements, in the same method. Most of those were relaxed by a learned potential and then loosely by DFT, which in a few left the potential's cell as it was.", "The energies of the metals with a U, and of O₂, F₂ and Cl₂, each have a shift that is fitted to measured formation enthalpies.", "The formation energy leaves out zero-point energy, which matters with so much hydrogen, and in our tests those of compounds rich in N–H bonds lay 0.06 to 0.19 eV per atom below their measured enthalpies.", "An organic compound can lie far above the hull and still keep, since its bonds change only over high barriers.", "The groups are judged by their atoms' distances, and leave out bonds to metals.", "A label such as N1 counts that element's sites, in the structure's order.", "The formation energy is relative to N₂ molecules, H₂ molecules, Cr's fitted energy, graphite and O₂'s fitted energy.", "Our list of phases has no other structure of this formula, so none was compared.", "In our tests on oxides, the gap in r²SCAN with a U missed measured ones by 0.5 eV on average, and was about as often too wide as too narrow."], "structure": {"cell": {"a": 6.472, "b": 8.748, "c": 11.824}, "sites": [["N", "4a", 0.0334, 0.1495, 0.3088], ["N", "4a", 0.0505, 0.1145, 0.9106], ["H", "4a", 0.059, 0.661, 0.1197], ["H", "4a", 0.0361, 0.6187, 0.5152], ["H", "4a", 0.059, 0.6443, 0.2634], ["H", "4a", 0.0493, 0.6277, 0.6579], ["H", "4a", 0.0523, 0.9184, 0.3518], ["H", "4a", 0.0583, 0.8822, 0.8671], ["H", "4a", 0.1315, 0.2438, 0.2993], ["H", "4a", 0.1521, 0.2066, 0.9117], ["H", "4a", 0.2107, 0.9758, 0.2353], ["H", "4a", 0.2195, 0.9341, 0.9823], ["Cr", "4a", 0.1609, 0.5108, 0.8923], ["C", "4a", 0.1552, 0.0069, 0.3194], ["C", "4a", 0.1646, 0.9686, 0.8992], ["O", "4a", 0.0713, 0.9448, 0.6041], ["O", "4a", 0.1767, 0.639, 0.3937], ["O", "4a", 0.202, 0.6096, 0.775], ["O", "4a", 0.2092, 0.6179, 0.0016]], "relaxed_in": "r²SCAN+U+rVV10 (U = 1 eV on Cr)", "before_relaxation": {"source": "a measured one from the Crystallography Open Database", "space_group": "P2_12_12_1", "cell": {"a": 6.678, "b": 8.904, "c": 11.876}, "sites": [["N", "4a", 0.0388, 0.1425, 0.312], ["N", "4a", 0.0498, 0.117, 0.909], ["H", "4a", 0.026, 0.649, 0.12], ["H", "4a", 0.028, 0.623, 0.534], ["H", "4a", 0.033, 0.637, 0.25], ["H", "4a", 0.041, 0.629, 0.649], ["H", "4a", 0.0779, 0.9208, 0.3447], ["H", "4a", 0.0811, 0.8938, 0.8766], ["H", "4a", 0.122, 0.214, 0.309], ["H", "4a", 0.132, 0.195, 0.911], ["H", "4a", 0.2142, 0.9786, 0.2461], ["H", "4a", 0.2188, 0.9488, 0.9757], ["Cr", "4a", 0.171, 0.5123, 0.8902], ["C", "4a", 0.1614, 0.0036, 0.3198], ["C", "4a", 0.1668, 0.9749, 0.902], ["O", "4a", 0.0566, 0.9485, 0.6077], ["O", "4a", 0.1728, 0.6375, 0.3922], ["O", "4a", 0.2139, 0.6103, 0.7728], ["O", "4a", 0.2161, 0.6173, 0.0004]]}}, "values": {"formation_energy_eV_per_atom": -0.693, "energy_above_hull_meV_per_atom": 198, "band_gap_eV": 3.55, "gap_is_direct": false, "least_direct_gap_eV": 3.56, "density_g_per_cm3": 1.77, "volume_Å3_per_atom": 8.81, "magnetic_order": "none", "covalent_groups_of_non_metals_per_formula_unit": {"C2H10N2": 1}, "dimensions_of_bonding": 0, "is_polar": false, "nearest_neighbours_Å": {"N–H": 1.04, "H–C": 1.09, "Cr–O": 1.61}, "neighbours": {"N1 and N2": "3 H at 1.04 to 1.05 Å and 1 C at 1.48 Å", "H1, H2, H3, H4 and H7": "1 N at 1.04 to 1.05 Å, facing 1 O at 1.70 to 1.74 Å (N–H···O 162 to 176°)", "H5, H6, H9 and H10": "1 C at 1.09 Å", "H8": "1 N at 1.04 Å, facing 1 O at 1.76 Å (N–H···O 172°)", "Cr": "4 O at 1.61 to 1.68 Å [CrO₄ tetrahedron]", "C1 and C2": "2 H at 1.09 Å (109 to 110° apart), 1 N at 1.48 Å and 1 C at 1.52 Å (N–C–C 109 to 110°)", "O1, O2, O3 and O4": "1 Cr at 1.61 to 1.68 Å"}, "lowest_mixture_of_other_formulas": [{"formula": "Cr(OH)3", "space_group": "R-3", "share_of_atoms": 0.368, "formation_energy_eV_per_atom": -1.58, "structure_is_by_analogy": true}, {"formula": "NH3", "space_group": "P2_13", "share_of_atoms": 0.21, "formation_energy_eV_per_atom": -0.365, "structure_is_from": "the Materials Project"}, {"formula": "NH3·H2O", "space_group": "Pbca", "share_of_atoms": 0.184, "formation_energy_eV_per_atom": -0.682}, {"formula": "NH4CH2O2N", "space_group": "Ibam", "share_of_atoms": 0.145, "formation_energy_eV_per_atom": -0.74, "structure_is_from": "the Materials Project"}, {"formula": "C", "share_of_atoms": 0.092}], "energy_above_that_mixture_meV_per_atom": 198}, "measured": ["Measured at an unlisted temperature: a = 6.678 Å, b = 8.904 Å and c = 11.876 Å (Chebbi and Driss, Acta Crystallographica E, 2004; COD 2203889). The relaxed volume is 5.2% smaller. In the measured cell, the relaxed fractional coordinates put every atom but H within 0.12 Å of its measured place, and every H within 0.30 Å. A measured place of H is often rough, above all where it was found with X-rays, which hardly see H and put it too near the atom that it is bonded to.", "Measured: volume 9.29 Å³/atom (293 K, diffraction)."], "notes_on_the_results": {"notes": ["DFT reaches this structure both by itself and after a learned potential has taken the relaxation's first steps. No distortion of lower symmetry was looked for, except any that an order of spins or orbitals brings, so the crystal may be unstable against one.", "Its volume ends 5% smaller than in the measured structure from which it began. The calculation leaves out thermal and zero-point expansion.", "The strongest bonds, judged by their lengths, form separate C₂H₁₀N₂ and CrO₄ groups, and the shortest contact between those is H–O at 1.70 Å. Between atoms other than H it is N–O at 2.74 Å.", "The relaxed crystal is itself among the listed phases, and the Materials Project or the COD lists a sample in its space group.", "No moments survive from a start with parallel spins.", "Occupations of the d shells' natural orbitals, out of 1 for each spin, with U = 1 eV on Cr: Cr, 0.45 × 2, 0.44, 0.43, 0.42 in both spins.", "The band gap is indirect, from Γ to a point near k = (0.3, 0, 0). At their nearest, the two edges' k-points lie 0.29 Å⁻¹ apart. The least direct gap lies at a point near k = (0.2, 0, 0). Here k is in the reciprocal axes of the conventional cell."]}, "run_times": {"relaxation_and_ground_state": ["The learned potential PET-OMat, first guess at the structure, which DFT may not use (76 atoms): 30 s on 4 vCPUs (AMD EPYC).", "r²SCAN+U+rVV10 single point, 2 runs (76 atoms, 18 k-points, spin-polarised): 25 to 28 s each on 16 vCPUs (AMD EPYC).", "r²SCAN+U+rVV10 relaxation, 4 runs (76 atoms): from 17 s (12 k-points, 3 steps) to 46 s (18 k-points, 10 steps) on 16 vCPUs, summing to 2.2 min.", "r²SCAN+U+rVV10 single point with band energies, 3 runs (76 atoms, 72 k-points): from 24 s (bands at 8 k-points) to 48 s (bands at 39 k-points) on 16 vCPUs (AMD EPYC), summing to 1.8 min.", "Together these used 80 vCPU-minutes."]}}